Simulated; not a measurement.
{"formula": "Hf3Ir2Sn3", "space_group": "P-62m", "property": "optical response and colour of a metal", "method": {"name": "r²SCAN", "program": "dft", "known_error": "In our tests on 21 metals, its reflectance near 633 nm missed the measured one by 4 percentage points in the median, but by 19 to 28 in copper, TiN and AuAl₂, and in an earlier test by 38 in VN."}, "notes": ["The spectrum is that of independent particles, without local fields or spin–orbit coupling. The free electrons' damping isn't calculated, but taken as 0.1 eV. The transitions between bands are smeared by 0.1 eV, and their lifetimes, which would smooth peaks and dips, are left out.", "A reflectance is a flat surface's at normal incidence, and the colour is that of its mirror reflection in daylight. They and ε are means over polarisations. The film is free-standing and has that mean ε, and the sunlight is AM1.5G. The sphere is far smaller than the wavelength, and a value for a range is a mean over photon energy.", "The lowest plasmon is taken as the first energy at which ε₁ rises through zero with an ε₂ under 2, or under 5 if that zero is sharp. The strongest peak of energy loss can lie far higher. Over 8 eV ε₁ often grazes zero, so the plasmon can be many eV wide, and another zero could have counted. Its energy hasn't been tested against measurement."], "values": {"unscreened_plasma_energy_of_free_electrons_eV": 3.69, "least_unscreened_plasma_energy_over_polarisations_eV": 3.27, "polarisation_of_plasmon_and_onset": "across c", "lowest_plasmon_eV": 15.78, "interband_onset_eV": null, "reflectance_percent": {"450 nm": 53, "550 nm": 54, "633 nm": 55, "650 nm": 56}, "permittivity_at_633_nm": {"ε1": 1.3, "ε2": 26}, "interband_ε2": {"0.5 eV": 55, "0.75 eV": 40, "1 eV": 55, "1.25 eV": 35, "1.5 eV": 24, "2 eV": 24, "3 eV": 19, "5 eV": 13}, "colour_CIELAB": {"L*": 78, "a*": -1, "b*": 1, "C*": 1}, "sunlight_absorbed_by_an_opaque_piece_percent": 41, "daylight_through_a_10_nm_film_percent": 19, "width_of_hyperbolic_range_eV": 0.0, "absorption_of_a_small_sphere_in_water_um2_per_um3": {"400 to 700 nm": 12, "700 to 1350 nm": 4.2}, "mean_interband_ε2_from_800_to_2500_nm": 41}, "structure": {"cell": {"a": 7.6, "c": 3.168}, "sites": [["Hf", "3f", 0.3919, 0, 0], ["Ir", "2d", "1/3", "2/3", 0.5], ["Sn", "3g", 0.7478, 0, 0.5]], "relaxed_in": "r²SCAN", "starting_structure": "a calculated one from the Alexandria database"}, "ground_state": {"method": "r²SCAN", "program": "dft", "energy_above_hull_meV_per_atom": 77, "magnetic_order": "none"}, "notes_on_the_results": {"notes": ["The free electrons' plasma energy is 3.69 eV (3.9 across c and 3.3 along c). The plasmon is given for light polarised across c, where the crystal conducts best. That polarisation's ε₁ first rises through zero at 0.76 eV, but with an ε₂ of 47 that is too damped to count as a plasmon. The lowest zero that is sharp, or has little loss, is the plasmon at 15.78 eV.", "Up to 8 eV, the mean ε₂ of the transitions between bands has a local peak of 55 at 1.0 eV. For light polarised across c, the ε₂ of the transitions between bands is already over 1 at 0.3 eV, the lowest energy that is looked at, so no onset is given. A clear window, in which it stays under 1 just above the plasmon, is looked for only where the plasmon lies under 5 eV.", "At 633 nm, by axis, ε is 2.0 + 17i across c and −0.10 + 42i along c. Depending on the polarisation, it reflects 50% across c and 65% along c, a contrast of 15 points.", "The absorption of a small sphere of it in water has no strong, clear peak between 0.5 and 5 eV, but rises to 42 μm² per μm³ by 5 eV. The sphere's plasmon needs ε₁ near −3.5 and a small ε₂.", "From 2.54 eV to 3.63 eV, ε₁ is negative for one polarisation and positive for another, and that is the widest of several such stretches. But to count as hyperbolic it has to be larger in size than ε₂ in both, and no such range is 0.05 eV wide. Within that stretch it comes nearest at 3.24 eV, where ε is 3.2 + 17i across c and −4.6 + 17i along c."]}, "run_times": {"this_property": ["r²SCAN single point with independent-particle optics (8 atoms, 504 k-points, 149 bands, k·p interpolation between the k-points): 2.2 min on 4 vCPUs (AMD EPYC)."]}}